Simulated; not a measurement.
{"material": "amorphous Hf₄₂Zr₃₉Al₁₉ oxide", "family": "amorphous high-κ oxides", "design": {"base": "Hf", "second": "Al", "second_percent": 19, "third": "Zr", "third_percent": 39, "fourth": null, "fourth_percent": 0, "nitrogen": 0}, "nominal_atomic_percent": {"Al": 6.54, "Hf": 14.46, "O": 65.58, "Zr": 13.43}, "method": "One cell of this glass, which learned potentials quenched from the melt and DFT then relaxed. One cell's values scatter about the glass's. Springs kept the hot anions from pairing. So fast a quench leaves more disorder than a real glass has, and the composition may really crystallise or unmix. VASP then calculated the cells in r²SCAN+rVV10 at one k-point, without spin. A cell counts as relaxed if no force is over 0.15 eV/Å. A learned potential proposes how the ions follow a strain or a field, and directions in which it slides are pinned. That can leave one cell's modulus a fifth too high. The moduli are Voigt's averages, an upper bound. Neighbours are counted within 1.32 times the cation's usual distance to its three nearest anions, and their means are over the cations. The mean bond length averages each kind of bond's median. The formation energy is from the elements' crystals and molecules, whose runs had their own cutoff and k-meshes, with no correction. The electrons' responses are plain r²SCAN's. The spectrum is of independent electrons on a finer mesh, with the empty bands raised by HSE06's shift. Tauc's line is fitted where α is 30,000 to 200,000 per cm, and no gap is given where it ends well below the cells' lowest transitions. The index is at 633 nm, from ε∞ in a finite field, with that spectrum's dispersion.", "check_against_measurements": {"summary": "Against measurements on dense films and bulk glasses of oxides and oxynitrides, this method's mean error, and its root-mean-square error in a change, were: density 1% low and 5% (45 cases); Young's modulus 18% low and 21% (29 cases); index 1% high and 3% (34 cases); dielectric constant κ 3% low and 37% (76 cases); Tauc gap 13% low and 23% (31 cases, and 1 with no value). Over amorphous materials of all sorts, they were 1% high and 2% for 50 bond lengths, and 1% high and 13% for 53 coordination numbers. No formation energy or thermal conductivity was compared.", "properties": {"density": {"bar": "met", "least_change_taken_as_resolved": "12%"}, "Young's modulus": {"bar": "missed, with an error in a change of 21% (23% among films), against a bar of 11% and 64% for predicting no change", "least_change_taken_as_resolved": "26%"}, "refractive index": {"bar": "missed, with an error in a change of 4.1% among films, against a bar of 3.5% and 19% for predicting no change", "least_change_taken_as_resolved": "7%"}, "dielectric constant κ": {"bar": "missed, with an error in a change of 37% (45% among films), against a bar of 15% and 90% for predicting no change", "least_change_taken_as_resolved": "57%"}, "Tauc gap": {"bar": "missed, with an error in a change of 23%, against a bar of 9% and 39% for predicting no change", "least_change_taken_as_resolved": "26%"}, "mean bond length": {"bar": "missed, with an error in a change of 2.7% among films, against a bar of 2% and 22% for predicting no change", "least_change_taken_as_resolved": "4%"}, "mean coordination number": {"bar": "missed, with an error in a change of 13% (15% among films), against a bar of 10% and 69% for predicting no change", "least_change_taken_as_resolved": "17%"}}}, "known_limit": "In the comparison with measurements, five of nine films with much La or Zr had a calculated κ of 1.6 to 1.8 times the measured one, though two of LaLuO₃ had a third too little. So a rise in κ that comes from adding either may not be real.", "atoms_in_the_cell": {"Al": 6, "Hf": 14, "O": 63, "Zr": 13}, "density_g_per_cm3": 6.835, "youngs_modulus_gpa": 156.737, "mean_coordination": 6.091, "mean_bond_length_angstrom": 2.069, "formation_energy_ev_per_atom": -3.636, "bulk_modulus_gpa": 135.796, "shear_modulus_gpa": 59.932, "failures": [], "structure_from_the_learned_potential": {"cubic_cell_side_angstrom": 10.571, "positions_angstrom": {"Al": [[8.084, 10.556, 8.982], [4.295, 1.003, 7.589], [0.26, 9.467, 9.127], [8.758, 4.705, 7.687], [8.2, 7.524, 8.961], [10.343, 2.061, 8.389]], "Hf": [[6.028, 3.426, 8.598], [5.982, 0.914, 0.977], [9.526, 6.234, 4.655], [9.845, 0.928, 2.877], [10.499, 3.263, 5.331], [4.47, 8.675, 5.328], [0.561, 8.684, 1.709], [9.908, 0.043, 6.181], [2.332, 3.884, 8.009], [6.744, 0.501, 5.836], [2.606, 0.934, 10.178], [3.845, 3.685, 2.364], [8.529, 2.898, 0.228], [4.498, 3.125, 5.301]], "O": [[7.533, 4.317, 1.279], [10.529, 8.802, 6.194], [7.839, 6.584, 10.39], [3.096, 7.206, 5.071], [6.248, 9.554, 4.706], [7.876, 1.524, 1.802], [3.491, 4.66, 4.205], [5.116, 5.337, 2.054], [9.204, 4.727, 5.961], [0.447, 1.195, 4.772], [6.202, 9.754, 1.993], [5.489, 2.533, 2.074], [4.081, 0.063, 0.779], [6.185, 1.933, 4.579], [10.486, 4.035, 8.233], [1.244, 2.319, 9.445], [10.202, 7.108, 2.833], [6.516, 2.277, 10.167], [3.991, 7.806, 7.563], [9.053, 9.073, 9.259], [3.351, 2.256, 3.75], [9.955, 4.619, 0.294], [4.256, 4.29, 7.063], [1.687, 3.23, 6.282], [8.039, 3.738, 9.002], [0.339, 0.278, 8.011], [2.195, 4.856, 1.951], [6.492, 10.269, 9.697], [9.061, 2.582, 3.906], [5.243, 5.146, 9.468], [1.077, 8.028, 8.593], [9.079, 1.342, 9.511], [6.015, 4.317, 4.428], [6.891, 4.918, 7.308], [1.978, 4.825, 9.874], [8.108, 10.488, 7.216], [7.957, 7.489, 4.572], [3.49, 10.403, 8.734], [5.019, 7.723, 3.351], [10.502, 7.241, 0.31], [8.569, 0.003, 4.51], [1.103, 10.415, 2.795], [1.876, 5.852, 7.59], [8.256, 5.181, 3.395], [0.785, 6.65, 5.258], [3.794, 2.335, 8.803], [2.827, 2.446, 1.009], [2.603, 9.602, 5.889], [3.834, 9.945, 3.682], [9.571, 2.091, 6.777], [5.665, 6.926, 5.648], [1.152, 9.978, 0.029], [9.256, 6.391, 8.147], [2.325, 7.821, 2.274], [5.866, 1.969, 7.19], [0.404, 4.66, 3.914], [4.779, 7.879, 0.156], [5.266, 10.071, 6.963], [10.329, 2.238, 1.369], [7.238, 7.18, 2.1], [3.591, 1.434, 6.054], [6.521, 7.65, 8.394], [9.275, 9.646, 2.096]], "Zr": [[7.273, 3.194, 3.206], [5.295, 6.142, 7.393], [2.449, 0.557, 4.48], [0.517, 6.084, 9.17], [4.998, 8.993, 8.93], [7.621, 9.039, 3.234], [6.322, 6.223, 3.822], [2.049, 6.029, 3.744], [1.735, 7.816, 6.603], [5.926, 6.2, 0.465], [4.144, 8.871, 2.004], [8.974, 6.045, 1.456], [1.171, 3.633, 0.727]]}}, "structure_relaxed_by_dft": {"cubic_cell_side_angstrom": 10.565, "positions_angstrom": {"Al": [[8.08, 10.549, 8.971], [4.304, 0.992, 7.585], [0.259, 9.46, 9.124], [8.752, 4.705, 7.675], [8.198, 7.52, 8.952], [10.33, 2.061, 8.377]], "Hf": [[6.032, 3.428, 8.586], [5.987, 0.919, 0.981], [9.525, 6.234, 4.661], [9.828, 0.922, 2.876], [10.494, 3.257, 5.313], [4.473, 8.683, 5.323], [0.553, 8.685, 1.716], [9.9, 0.036, 6.165], [2.322, 3.874, 8.008], [6.744, 0.507, 5.841], [2.603, 0.933, 10.161], [3.843, 3.684, 2.355], [8.521, 2.903, 0.23], [4.475, 3.146, 5.297]], "O": [[7.522, 4.334, 1.268], [10.527, 8.783, 6.153], [7.85, 6.576, 10.377], [3.091, 7.229, 5.045], [6.239, 9.562, 4.698], [7.871, 1.525, 1.8], [3.483, 4.672, 4.2], [5.11, 5.331, 2.059], [9.197, 4.713, 5.953], [0.442, 1.192, 4.761], [6.191, 9.752, 1.99], [5.489, 2.532, 2.079], [4.084, 0.063, 0.76], [6.187, 1.946, 4.591], [10.487, 4.027, 8.218], [1.231, 2.311, 9.439], [10.214, 7.105, 2.848], [6.502, 2.299, 10.173], [3.99, 7.8, 7.571], [9.049, 9.069, 9.259], [3.341, 2.264, 3.743], [9.945, 4.61, 0.29], [4.263, 4.279, 7.07], [1.703, 3.213, 6.267], [8.043, 3.735, 8.99], [0.337, 0.271, 8.002], [2.185, 4.843, 1.951], [6.491, 10.279, 9.692], [9.055, 2.582, 3.899], [5.239, 5.139, 9.465], [1.075, 8.025, 8.582], [9.062, 1.347, 9.505], [5.991, 4.32, 4.429], [6.888, 4.917, 7.303], [1.966, 4.813, 9.867], [8.112, 10.466, 7.209], [7.952, 7.485, 4.58], [3.49, 10.391, 8.722], [5.033, 7.731, 3.341], [10.489, 7.244, 0.31], [8.556, 0.015, 4.509], [1.095, 10.406, 2.793], [1.905, 5.847, 7.598], [8.242, 5.18, 3.406], [0.802, 6.582, 5.293], [3.776, 2.322, 8.79], [2.838, 2.444, 0.994], [2.611, 9.605, 5.901], [3.824, 9.944, 3.677], [9.562, 2.084, 6.763], [5.654, 6.931, 5.65], [1.152, 9.966, 0.029], [9.255, 6.388, 8.135], [2.32, 7.822, 2.269], [5.882, 1.948, 7.211], [0.382, 4.652, 3.893], [4.791, 7.866, 0.165], [5.275, 10.059, 6.965], [10.315, 2.231, 1.375], [7.236, 7.17, 2.093], [3.624, 1.429, 6.042], [6.521, 7.655, 8.385], [9.264, 9.631, 2.109]], "Zr": [[7.26, 3.196, 3.218], [5.272, 6.14, 7.398], [2.453, 0.567, 4.498], [0.523, 6.086, 9.166], [4.995, 8.986, 8.947], [7.598, 9.028, 3.235], [6.313, 6.227, 3.834], [2.04, 6.041, 3.73], [1.741, 7.806, 6.596], [5.942, 6.179, 0.473], [4.136, 8.877, 1.995], [8.978, 6.043, 1.457], [1.164, 3.62, 0.731]]}}, "run_times": ["melt and quench on the learned potential PET-MAD-S 1.6 (with VASP's single points, to correct its pressure), 6 runs (96 to 102 atoms): 10,395 to 15,599 s each on 4 vCPUs (AMD EPYC).", "r²SCAN+rVV10 relaxation in VASP, 6 runs (96 to 102 atoms): 189 to 1,071 s each on 16 vCPUs (AMD EPYC, Intel Xeon).", "r²SCAN response to a field in VASP, 4 runs (96 to 101 atoms): 1,032 to 1,903 s each on 16 vCPUs (AMD EPYC, Intel Xeon).", "r²SCAN+rVV10 force constants in VASP, 4 runs (96 to 101 atoms): 562 to 806 s each on 16 vCPUs (AMD EPYC, Intel Xeon).", "r²SCAN+rVV10 elastic constants in VASP, 5 runs (96 to 102 atoms): 687 to 1,402 s each on 16 vCPUs (AMD EPYC, Intel Xeon).", "HSE06 levels in VASP, 4 runs (96 to 101 atoms): 152 to 308 s each on 16 vCPUs (AMD EPYC, Intel Xeon).", "r²SCAN optical spectrum in VASP, 4 runs (96 to 101 atoms): 414 to 684 s each on 16 vCPUs (AMD EPYC, Intel Xeon).", "r²SCAN+rVV10 elastic constants in VASP, with no result: 1,308 s on 16 vCPUs (AMD EPYC)."]}